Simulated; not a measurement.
{"formula": "Ba3GaO4F", "space_group": "I4/mcm", "property": "spin–orbit splittings at the band edges", "method": {"name": "r²SCAN with spin–orbit coupling", "program": "dft", "known_error": "In our tests on 11 semiconductors with no atom heavier than tellurium, r²SCAN's split-off energies were typically 5% under the measured ones (in Carrier and Wei, arXiv:cond-mat/0403409), while its gaps are usually too narrow, and its spin splittings have had only one test against measurement (Sakano et al., arXiv:1205.3005)."}, "notes": ["The bands, and so the gap, were made self-consistent with spin–orbit coupling, with no atom moved.", "The crystal has an inversion, which with time reversal keeps every level twofold, so no band's spins are split.", "Coordinates of k are in the reciprocal axes of the conventional cell.", "The remaining notes are on the crystal's structure and ground state.", "The gap in r²SCAN is typically 20 to 30% too narrow, by our tests."], "structure": {"cell": {"a": 7.231, "c": 11.728}, "sites": [["Ba", "4a", 0, 0, 0.25], ["Ba", "8h", 0.1687, 0.6687, 0], ["Ga", "4b", 0, 0.5, 0.25], ["O", "16l", 0.1413, 0.6413, 0.351], ["F", "4c", 0, 0, 0]], "relaxed_in": "r²SCAN", "starting_structure": "a guess, made by putting other elements into another crystal's structure, and relaxing or resizing it with learned potentials"}, "values": {"r²SCAN_gap_without_the_coupling_eV": 4.77, "r²SCAN_gap_with_the_coupling_eV": 4.77, "valence_top_at": "near k = (0.5, 0.48, 0)", "conduction_bottom_at": "Γ", "valence_spin_splitting_meV": 0, "valence_spin_splitting_coefficient_α_eV_Å": 0, "conduction_spin_splitting_meV": 0, "conduction_spin_splitting_coefficient_α_eV_Å": 0}, "ground_state": {"method": "r²SCAN", "program": "dft", "energy_above_hull_meV_per_atom": 0, "magnetic_order": "none"}, "notes_on_the_results": {"notes": ["Without the coupling, neither edge is a threefold level that lies clear of the other bands, so no split-off energy is given."]}, "run_times": {"this_property": ["r²SCAN+SOC single point with band energies (18 atoms, 32 k-points, with a search for the band edges over many further k-points): 22 s on 16 vCPUs (AMD EPYC)."]}}